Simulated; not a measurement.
{"series": "Responses to fields and strains: Ga0.75Sc0.25N with 1 X on cation sites, in a cell of 48 formula units, stress-free", "what_changes": "the element X", "about": "These values are gathered from the members' own records, and the series may have further members that aren't given here. A pair of members is compared in the methods that have both. The methods disagree on it if two put it in opposite orders, each by more than any stated margin, and it's otherwise too close to tell if one is within that margin. Signs are counted likewise. A percentage is null where the mean size is within the margin. Agreement between methods doesn't show that they're right.", "quantities": [{"quantity": "the wurtzite phase's static permittivity along c", "methods_and_checks": ["DFT, for one domain at 0 K, from structures that the learned potential PET-MAD proposed. Each functional has its own relaxations. Against measurements, the static permittivity of stress-free cells in r²SCAN+rVV10 had errors of +0 to +1% (2 values) in GaN."], "members": [{"member": "B", "r²SCAN+rVV10": 12.75, "r²SCAN": 12.82, "PBEsol": 13.44, "LDA": 13.04, "HSE06": 12.35}, {"member": "Y", "r²SCAN+rVV10": 12.79, "r²SCAN": 12.85, "PBEsol": 13.52, "LDA": 13.15, "HSE06": 12.39}, {"member": "La", "r²SCAN+rVV10": 13.1, "r²SCAN": 13.16, "PBEsol": 13.87, "LDA": 13.5, "HSE06": 12.67}, {"member": "Lu", "r²SCAN+rVV10": 12.67, "r²SCAN": 12.73, "PBEsol": 13.39, "LDA": 13.01, "HSE06": 12.28}, {"member": "Gd", "r²SCAN+rVV10": 12.81, "r²SCAN": 12.87, "PBEsol": 13.54, "LDA": 13.17, "HSE06": 12.41}, {"member": "In", "r²SCAN+rVV10": 12.54, "r²SCAN": 12.6, "PBEsol": 13.25, "LDA": 12.86, "HSE06": 12.15}], "agreement": {"margin": 0.05, "all methods": {"on_each_member's_sign": {"agree": 6, "disagree": 0}, "on_each_pair's_order": {"agree": 11, "disagree": 0, "too_close_to_tell": 4}}, "r²SCAN against r²SCAN+rVV10": {"on_each_member's_sign": {"agree": 6, "disagree": 0}, "on_each_pair's_order": {"agree": 12, "disagree": 0, "too_close_to_tell": 3}, "mean_difference": 0.0617, "mean_absolute_difference_as_percent_of_the_mean_size": 0.5, "mean_absolute_difference_in_changes_between_members_as_percent_of_their_mean_size": 1.5}, "PBEsol against r²SCAN+rVV10": {"on_each_member's_sign": {"agree": 6, "disagree": 0}, "on_each_pair's_order": {"agree": 12, "disagree": 0, "too_close_to_tell": 3}, "mean_difference": 0.725, "mean_absolute_difference_as_percent_of_the_mean_size": 5.7, "mean_absolute_difference_in_changes_between_members_as_percent_of_their_mean_size": 14.4}, "LDA against r²SCAN+rVV10": {"on_each_member's_sign": {"agree": 6, "disagree": 0}, "on_each_pair's_order": {"agree": 12, "disagree": 0, "too_close_to_tell": 3}, "mean_difference": 0.345, "mean_absolute_difference_as_percent_of_the_mean_size": 2.7, "mean_absolute_difference_in_changes_between_members_as_percent_of_their_mean_size": 21.2}, "HSE06 against r²SCAN+rVV10": {"on_each_member's_sign": {"agree": 6, "disagree": 0}, "on_each_pair's_order": {"agree": 13, "disagree": 0, "too_close_to_tell": 2}, "mean_difference": -0.402, "mean_absolute_difference_as_percent_of_the_mean_size": 3.1, "mean_absolute_difference_in_changes_between_members_as_percent_of_their_mean_size": 7.1}}}, {"quantity": "the wurtzite phase's e33, in C/m²", "methods_and_checks": ["DFT, for one domain at 0 K, from structures that the learned potential PET-MAD proposed. Each functional has its own relaxations. This quantity wasn't checked against measurements in GaN."], "members": [{"member": "B", "r²SCAN+rVV10": 1.53, "r²SCAN": 1.43, "PBEsol": 1.5, "LDA": 1.61, "HSE06": 1.47}, {"member": "Y", "r²SCAN+rVV10": 1.6, "r²SCAN": 1.51, "PBEsol": 1.56, "LDA": 1.67, "HSE06": 1.53}, {"member": "La", "r²SCAN+rVV10": 1.57, "r²SCAN": 1.49, "PBEsol": 1.56, "LDA": 1.66, "HSE06": 1.51}, {"member": "Lu", "r²SCAN+rVV10": 1.57, "r²SCAN": 1.48, "PBEsol": 1.54, "LDA": 1.64, "HSE06": 1.51}, {"member": "Gd", "r²SCAN+rVV10": 1.58, "r²SCAN": 1.49, "PBEsol": 1.55, "LDA": 1.65, "HSE06": 1.51}, {"member": "In", "r²SCAN+rVV10": 1.51, "r²SCAN": 1.42, "PBEsol": 1.47, "LDA": 1.57, "HSE06": 1.44}], "agreement": {"margin": 0.015, "all methods": {"on_each_member's_sign": {"agree": 6, "disagree": 0}, "on_each_pair's_order": {"agree": 9, "disagree": 0, "too_close_to_tell": 6}}, "r²SCAN against r²SCAN+rVV10": {"on_each_member's_sign": {"agree": 6, "disagree": 0}, "on_each_pair's_order": {"agree": 11, "disagree": 0, "too_close_to_tell": 4}, "mean_difference": -0.09, "mean_absolute_difference_as_percent_of_the_mean_size": 5.8, "mean_absolute_difference_in_changes_between_members_as_percent_of_their_mean_size": 16.7}, "PBEsol against r²SCAN+rVV10": {"on_each_member's_sign": {"agree": 6, "disagree": 0}, "on_each_pair's_order": {"agree": 10, "disagree": 0, "too_close_to_tell": 5}, "mean_difference": -0.03, "mean_absolute_difference_as_percent_of_the_mean_size": 1.9, "mean_absolute_difference_in_changes_between_members_as_percent_of_their_mean_size": 30.0}, "LDA against r²SCAN+rVV10": {"on_each_member's_sign": {"agree": 6, "disagree": 0}, "on_each_pair's_order": {"agree": 11, "disagree": 0, "too_close_to_tell": 4}, "mean_difference": 0.0733, "mean_absolute_difference_as_percent_of_the_mean_size": 4.7, "mean_absolute_difference_in_changes_between_members_as_percent_of_their_mean_size": 30.0}, "HSE06 against r²SCAN+rVV10": {"on_each_member's_sign": {"agree": 6, "disagree": 0}, "on_each_pair's_order": {"agree": 12, "disagree": 0, "too_close_to_tell": 3}, "mean_difference": -0.065, "mean_absolute_difference_as_percent_of_the_mean_size": 4.2, "mean_absolute_difference_in_changes_between_members_as_percent_of_their_mean_size": 15.0}}}, {"quantity": "the wurtzite phase's d33 with its plane clamped, in pm/V", "methods_and_checks": ["DFT, for one domain at 0 K, from structures that the learned potential PET-MAD proposed. Each functional has its own relaxations. This quantity wasn't checked against measurements in GaN."], "members": [{"member": "B", "r²SCAN+rVV10": 5.7, "r²SCAN": 5.33, "PBEsol": 5.88, "LDA": 5.98, "HSE06": 5.4}, {"member": "Y", "r²SCAN+rVV10": 6.18, "r²SCAN": 5.82, "PBEsol": 6.39, "LDA": 6.49, "HSE06": 5.84}, {"member": "La", "r²SCAN+rVV10": 6.03, "r²SCAN": 5.71, "PBEsol": 6.33, "LDA": 6.4, "HSE06": 5.74}, {"member": "Lu", "r²SCAN+rVV10": 6.05, "r²SCAN": 5.69, "PBEsol": 6.22, "LDA": 6.32, "HSE06": 5.72}, {"member": "Gd", "r²SCAN+rVV10": 6.09, "r²SCAN": 5.73, "PBEsol": 6.3, "LDA": 6.4, "HSE06": 5.76}, {"member": "In", "r²SCAN+rVV10": 5.64, "r²SCAN": 5.31, "PBEsol": 5.77, "LDA": 5.85, "HSE06": 5.31}], "agreement": {"margin": 0.05, "all methods": {"on_each_member's_sign": {"agree": 6, "disagree": 0}, "on_each_pair's_order": {"agree": 11, "disagree": 0, "too_close_to_tell": 4}}, "r²SCAN against r²SCAN+rVV10": {"on_each_member's_sign": {"agree": 6, "disagree": 0}, "on_each_pair's_order": {"agree": 11, "disagree": 0, "too_close_to_tell": 4}, "mean_difference": -0.35, "mean_absolute_difference_as_percent_of_the_mean_size": 5.9, "mean_absolute_difference_in_changes_between_members_as_percent_of_their_mean_size": 8.7}, "PBEsol against r²SCAN+rVV10": {"on_each_member's_sign": {"agree": 6, "disagree": 0}, "on_each_pair's_order": {"agree": 12, "disagree": 0, "too_close_to_tell": 3}, "mean_difference": 0.2, "mean_absolute_difference_as_percent_of_the_mean_size": 3.4, "mean_absolute_difference_in_changes_between_members_as_percent_of_their_mean_size": 25.7}, "LDA against r²SCAN+rVV10": {"on_each_member's_sign": {"agree": 6, "disagree": 0}, "on_each_pair's_order": {"agree": 12, "disagree": 0, "too_close_to_tell": 3}, "mean_difference": 0.292, "mean_absolute_difference_as_percent_of_the_mean_size": 4.9, "mean_absolute_difference_in_changes_between_members_as_percent_of_their_mean_size": 24.4}, "HSE06 against r²SCAN+rVV10": {"on_each_member's_sign": {"agree": 6, "disagree": 0}, "on_each_pair's_order": {"agree": 12, "disagree": 0, "too_close_to_tell": 3}, "mean_difference": -0.32, "mean_absolute_difference_as_percent_of_the_mean_size": 5.4, "mean_absolute_difference_in_changes_between_members_as_percent_of_their_mean_size": 8.7}}}, {"quantity": "the wurtzite phase's thickness coupling kt², in %", "methods_and_checks": ["DFT, for one domain at 0 K, from structures that the learned potential PET-MAD proposed. Each functional has its own relaxations. This quantity wasn't checked against measurements in GaN."], "members": [{"member": "B", "r²SCAN+rVV10": 7.2, "r²SCAN": 6.3, "PBEsol": 6.9, "LDA": 7.7, "HSE06": 6.8}, {"member": "Y", "r²SCAN+rVV10": 8.0, "r²SCAN": 7.2, "PBEsol": 7.7, "LDA": 8.5, "HSE06": 7.5}, {"member": "La", "r²SCAN+rVV10": 7.6, "r²SCAN": 6.8, "PBEsol": 7.4, "LDA": 8.2, "HSE06": 7.2}, {"member": "Lu", "r²SCAN+rVV10": 7.8, "r²SCAN": 7.0, "PBEsol": 7.5, "LDA": 8.2, "HSE06": 7.3}, {"member": "Gd", "r²SCAN+rVV10": 7.8, "r²SCAN": 7.0, "PBEsol": 7.5, "LDA": 8.3, "HSE06": 7.3}, {"member": "In", "r²SCAN+rVV10": 7.1, "r²SCAN": 6.3, "PBEsol": 6.7, "LDA": 7.4, "HSE06": 6.7}], "agreement": {"margin": 0.15, "all methods": {"on_each_member's_sign": {"agree": 6, "disagree": 0}, "on_each_pair's_order": {"agree": 11, "disagree": 0, "too_close_to_tell": 4}}, "r²SCAN against r²SCAN+rVV10": {"on_each_member's_sign": {"agree": 6, "disagree": 0}, "on_each_pair's_order": {"agree": 13, "disagree": 0, "too_close_to_tell": 2}, "mean_difference": -0.817, "mean_absolute_difference_as_percent_of_the_mean_size": 10.8, "mean_absolute_difference_in_changes_between_members_as_percent_of_their_mean_size": 7.7}, "PBEsol against r²SCAN+rVV10": {"on_each_member's_sign": {"agree": 6, "disagree": 0}, "on_each_pair's_order": {"agree": 11, "disagree": 0, "too_close_to_tell": 4}, "mean_difference": -0.3, "mean_absolute_difference_as_percent_of_the_mean_size": 4.0, "mean_absolute_difference_in_changes_between_members_as_percent_of_their_mean_size": 15.4}, "LDA against r²SCAN+rVV10": {"on_each_member's_sign": {"agree": 6, "disagree": 0}, "on_each_pair's_order": {"agree": 11, "disagree": 0, "too_close_to_tell": 4}, "mean_difference": 0.467, "mean_absolute_difference_as_percent_of_the_mean_size": 6.2, "mean_absolute_difference_in_changes_between_members_as_percent_of_their_mean_size": 27.7}, "HSE06 against r²SCAN+rVV10": {"on_each_member's_sign": {"agree": 6, "disagree": 0}, "on_each_pair's_order": {"agree": 11, "disagree": 0, "too_close_to_tell": 4}, "mean_difference": -0.45, "mean_absolute_difference_as_percent_of_the_mean_size": 5.9, "mean_absolute_difference_in_changes_between_members_as_percent_of_their_mean_size": 13.8}}}, {"quantity": "the wurtzite phase's C33, in GPa", "methods_and_checks": ["DFT, for one domain at 0 K, from structures that the learned potential PET-MAD proposed. Each functional has its own relaxations. Against measurements, the stiffness of stress-free cells in r²SCAN+rVV10 had errors of −2 to +5% (5 values) in GaN."], "members": [{"member": "B", "r²SCAN+rVV10": 268.0, "r²SCAN": 268.0, "PBEsol": 255.0, "LDA": 269.0, "HSE06": 272.0}, {"member": "Y", "r²SCAN+rVV10": 259.0, "r²SCAN": 259.0, "PBEsol": 245.0, "LDA": 257.0, "HSE06": 262.0}, {"member": "La", "r²SCAN+rVV10": 261.0, "r²SCAN": 261.0, "PBEsol": 246.0, "LDA": 259.0, "HSE06": 264.0}, {"member": "Lu", "r²SCAN+rVV10": 260.0, "r²SCAN": 261.0, "PBEsol": 247.0, "LDA": 259.0, "HSE06": 264.0}, {"member": "Gd", "r²SCAN+rVV10": 260.0, "r²SCAN": 260.0, "PBEsol": 246.0, "LDA": 258.0, "HSE06": 263.0}, {"member": "In", "r²SCAN+rVV10": 268.0, "r²SCAN": 268.0, "PBEsol": 254.0, "LDA": 268.0, "HSE06": 272.0}], "agreement": {"margin": 1.5, "all methods": {"on_each_member's_sign": {"agree": 6, "disagree": 0}, "on_each_pair's_order": {"agree": 8, "disagree": 0, "too_close_to_tell": 7}}, "r²SCAN against r²SCAN+rVV10": {"on_each_member's_sign": {"agree": 6, "disagree": 0}, "on_each_pair's_order": {"agree": 9, "disagree": 0, "too_close_to_tell": 6}, "mean_difference": 0.167, "mean_absolute_difference_as_percent_of_the_mean_size": 0.1, "mean_absolute_difference_in_changes_between_members_as_percent_of_their_mean_size": 7.1}, "PBEsol against r²SCAN+rVV10": {"on_each_member's_sign": {"agree": 6, "disagree": 0}, "on_each_pair's_order": {"agree": 8, "disagree": 0, "too_close_to_tell": 7}, "mean_difference": -13.8, "mean_absolute_difference_as_percent_of_the_mean_size": 5.3, "mean_absolute_difference_in_changes_between_members_as_percent_of_their_mean_size": 18.6}, "LDA against r²SCAN+rVV10": {"on_each_member's_sign": {"agree": 6, "disagree": 0}, "on_each_pair's_order": {"agree": 9, "disagree": 0, "too_close_to_tell": 6}, "mean_difference": -1.0, "mean_absolute_difference_as_percent_of_the_mean_size": 0.5, "mean_absolute_difference_in_changes_between_members_as_percent_of_their_mean_size": 31.4}, "HSE06 against r²SCAN+rVV10": {"on_each_member's_sign": {"agree": 6, "disagree": 0}, "on_each_pair's_order": {"agree": 9, "disagree": 0, "too_close_to_tell": 6}, "mean_difference": 3.5, "mean_absolute_difference_as_percent_of_the_mean_size": 1.3, "mean_absolute_difference_in_changes_between_members_as_percent_of_their_mean_size": 12.9}}}]}